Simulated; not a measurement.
{"material": "amorphous SiO₂/largely crystalline HfO₂ with an oxide layer of 75% Ca and 25% Nb", "family": "dipole layers between amorphous silica and largely crystalline hafnia", "design": {"dopant": "Nb", "codopant": "Ca", "share": 75}, "added_cations_1e14_per_cm2": {"Ca": 5.44, "Nb": 1.81}, "method": "Learned potentials made this structure. NEP89 quenched the two films, and PET-MAD relaxed them, and then, with every mass set to 25 u, melted the middle of the stack at 5000 K, held it at 3200 K for 4.5 ps, cooled it to 1400 K in 9 ps and then to 100 K, and relaxed it. r²SCAN at 500 eV (PAW, Γ point, dipole correction) then relaxed it for up to 12 steps, towards 0.12 eV/Å. Atoms tagged 0 stayed where the potentials put them, and those tagged 2 moved as one body. The undoped stacks' and crystalline oxides' values were calculated beforehand in the DFT code, with the same PAW files. A threshold shift is the vacuum step of a blank, which is the same stack with a layer of HfO₂, less this stack's.", "check_against_measurements": "This method missed its check: for six elements, differences between mean shifts were 0.32 V off, where 0.25 was allowed and predicting no change gives 0.44. That supports a large change's direction, and not its size. The other quantities are unchecked. No measured shift was compared for Ca. No measured shift was compared for Nb.", "limits": "There is no silicon channel, gate metal or fixed charge, and the layer was put at the interface by hand. The potentials have no explicit long-range electrostatics. PET-MAD's energies favour large dipoles more than r²SCAN's do, so it probably exaggerates differences between layers. The slab's free faces can set its gap. The melt's height is fixed by an assumed volume for each oxide, which the added thickness mostly repeats.", "note": "This is one small glass. Its step scatters from glass to glass by 0.6 to 1.2 V, depending on the layer, so only the mean of many is a prediction. A state's shares are as the DFT code divides it among the atoms, and another division would give other shares.", "zero_of_the_shifts": "The blank only adds HfO₂ to HfO₂, which should shift nothing, yet its vacuum step lies 0.26 ± 0.05 V from that of the stack with no layer, for an unknown cause. So the zero of these shifts is unsure by about that much, and those from the blank were mostly more negative than the measured ones.", "threshold_shift_of_all_cells_V": {"mean": -0.777, "standard_error": 0.077, "cells": 128, "mean_from_the_stack_with_no_layer": -0.513}, "r2SCAN": {"vacuum_step_hafnia_less_silica_eV": -0.278, "slab_gap_eV": 3.361, "highest_filled_state_shares": {"Si": 0.0, "O": 0.95, "Hf": 0.04, "Nb": 0.01, "Ca": 0.0}, "lowest_empty_state_shares": {"Si": 0.01, "O": 0.34, "Hf": 0.01, "Nb": 0.61, "Ca": 0.02}, "threshold_shift_V": -1.23, "largest_force_left_eV_per_angstrom": 0.101, "dopants": {"Ca": {"effective_coordination_number": 4.65, "oxygen_bond_angstrom": 2.349, "share_of_its_oxygens_on_Si": 0.62, "share_of_its_oxygens_on_Hf": 0.45}, "Nb": {"effective_coordination_number": 4.91, "oxygen_bond_angstrom": 1.942, "share_of_its_oxygens_on_Si": 0.45, "share_of_its_oxygens_on_Hf": 0.45}}, "Si_O_Si_bridges": 41, "oxygens_on_one_Si": 15, "O_O_bonds": 0}, "structure_from_the_learned_potentials": {"cell_angstrom": [10.5, 10.5, 29.0], "elements": "Si O O O O O O Si O Si O O Si O Si Si O O O O O O O Si O Si Si Si O Si O O Si O Si O O O Si Si O O O O O O Si Si O O O O O O Si Si O O O O O Si Si O O O O Si O Si O Si O Hf Hf O Hf Hf Hf O O Hf Hf O O Hf Hf O Hf O O O O O O O Hf O Hf Hf O O O Hf O O O O O O Hf O O Hf O O O Hf O O O Hf O O O Hf O Hf O O O O O O O Hf Hf O Hf Hf O O O O Nb Ca O O Ca O O Ca O O Nb O Ca O Ca Ca O O O", "tags": "0001010101010001011001101010100111000001011010011110001100101100101111101222212122212212112121222111122122112211111112222221122111212121122121111111111111111111111", "positions_angstrom": [[4.192, 7.309, 6.348], [10.113, 2.678, 7.024], [5.676, 0.878, 5.226], [7.64, 5.898, 15.031], [7.445, 2.252, 6.732], [4.482, 6.683, 12.393], [2.158, 2.069, 6.503], [5.437, 7.996, 12.217], [2.629, 6.923, 6.121], [3.721, 3.038, 12.402], [1.363, 6.406, 8.449], [2.661, 6.998, 10.631], [7.486, 5.762, 8.683], [6.693, 7.176, 8.569], [5.198, 10.013, 6.045], [8.351, 0.324, 9.893], [8.448, 8.192, 6.482], [7.651, 5.305, 10.179], [9.515, 10.337, 10.94], [10.499, 6.681, 6.081], [5.989, 3.708, 5.358], [5.138, 2.012, 12.401], [0.761, 8.59, 9.965], [3.377, 1.341, 7.298], [1.531, 10.424, 11.828], [1.363, 6.176, 6.821], [1.094, 1.504, 12.246], [5.959, 2.256, 6.108], [4.975, 9.384, 12.836], [1.162, 3.162, 7.184], [6.44, 9.789, 7.066], [9.752, 6.086, 13.439], [1.215, 7.013, 9.924], [10.253, 1.539, 13.076], [8.837, 1.728, 7.329], [5.156, 6.067, 5.989], [8.263, 9.516, 8.885], [6.666, 4.734, 7.728], [5.213, 7.354, 9.186], [0.441, 6.755, 12.645], [4.788, 8.552, 5.442], [7.636, 2.963, 12.492], [4.775, 5.922, 9.858], [4.737, 2.256, 7.208], [7.014, 0.794, 10.796], [1.644, 3.34, 8.74], [6.424, 5.077, 6.134], [2.546, 10.351, 16.437], [2.371, 2.223, 12.938], [0.92, 2.082, 10.727], [1.848, 6.472, 13.399], [8.926, 6.031, 7.999], [8.643, 1.626, 8.936], [3.774, 10.405, 6.714], [6.741, 1.648, 12.215], [6.957, 7.349, 14.64], [4.245, 7.67, 7.946], [7.83, 5.786, 5.634], [5.306, 8.373, 10.518], [1.404, 4.589, 6.498], [0.111, 8.408, 12.55], [0.321, 9.437, 11.282], [8.938, 6.659, 6.489], [8.978, 0.225, 6.717], [2.522, 2.88, 18.343], [2.813, 1.052, 8.796], [0.314, 6.256, 11.063], [2.218, 2.264, 9.781], [3.515, 2.31, 10.739], [3.778, 5.937, 11.139], [6.805, 7.369, 12.914], [8.029, 9.513, 7.274], [9.303, 4.979, 17.295], [9.536, 1.508, 23.347], [4.288, 9.341, 22.246], [0.79, 7.902, 23.771], [6.037, 1.506, 23.348], [9.538, 2.237, 19.892], [9.536, 6.757, 23.346], [4.366, 8.922, 20.164], [2.538, 8.225, 21.954], [7.786, 9.344, 22.249], [2.538, 6.754, 23.343], [4.507, 6.488, 18.996], [0.784, 5.462, 23.713], [0.787, 4.091, 22.245], [9.474, 5.52, 19.305], [7.782, 5.464, 23.72], [0.542, 8.85, 18.103], [1.2, 8.91, 20.053], [7.788, 2.656, 23.773], [9.516, 0.914, 15.475], [6.038, 2.977, 21.958], [9.406, 9.902, 17.746], [7.788, 7.905, 23.774], [4.286, 7.902, 23.772], [7.786, 4.094, 22.247], [4.756, 1.3, 19.543], [6.196, 7.34, 19.908], [6.036, 10.237, 19.127], [7.353, 9.078, 20.128], [2.537, 2.974, 21.952], [4.285, 2.653, 23.772], [3.54, 4.614, 18.467], [7.782, 0.215, 23.722], [9.525, 0.255, 21.762], [2.258, 0.091, 18.086], [7.351, 2.282, 15.661], [0.79, 2.653, 23.771], [2.533, 0.25, 21.761], [2.676, 7.443, 19.854], [10.242, 7.198, 15.885], [7.634, 6.224, 19.423], [2.607, 1.314, 19.582], [4.401, 3.951, 20.184], [7.263, 0.719, 13.438], [5.901, 8.351, 18.113], [0.788, 9.341, 22.245], [9.536, 8.229, 21.958], [6.032, 0.254, 21.762], [0.784, 0.212, 23.715], [4.287, 4.092, 22.245], [2.534, 5.5, 21.76], [6.434, 0.209, 17.215], [1.085, 4.596, 15.479], [6.037, 6.754, 23.347], [6.031, 5.503, 21.76], [6.075, 2.932, 19.554], [0.744, 1.346, 20.092], [10.307, 7.147, 18.746], [4.288, 0.211, 23.717], [7.513, 1.318, 19.261], [6.038, 8.227, 21.958], [5.56, 3.797, 17.874], [9.525, 5.504, 21.761], [2.743, 5.225, 14.689], [8.306, 0.949, 17.194], [9.537, 2.978, 21.958], [2.537, 1.505, 23.345], [4.379, 7.641, 17.05], [4.287, 5.46, 23.716], [9.263, 3.766, 14.532], [7.883, 3.728, 20.153], [9.582, 2.323, 17.918], [9.695, 5.527, 15.584], [0.958, 2.504, 16.586], [3.705, 5.607, 16.428], [2.56, 7.954, 17.933], [4.16, 0.068, 11.1], [0.122, 3.972, 20.014], [5.459, 7.335, 15.29], [9.898, 9.21, 14.88], [3.322, 4.495, 11.631], [2.56, 1.252, 15.711], [8.646, 2.085, 14.239], [2.09, 5.662, 19.197], [5.813, 10.161, 15.022], [1.228, 9.434, 16.148], [6.071, 4.161, 15.778], [8.042, 5.2, 12.246], [4.013, 3.87, 13.914], [3.922, 9.464, 16.226], [7.694, 8.708, 15.007]]}, "structure_after_r2SCAN": {"cell_angstrom": [10.5, 10.5, 29.0], "elements": "Si O O O O O O Si O Si O O Si O Si Si O O O O O O O Si O Si Si Si O Si O O Si O Si O O O Si Si O O O O O O Si Si O O O O O O Si Si O O O O O Si Si O O O O Si O Si O Si O Hf Hf O Hf Hf Hf O O Hf Hf O O Hf Hf O Hf O O O O O O O Hf O Hf Hf O O O Hf O O O O O O Hf O O Hf O O O Hf O O O Hf O O O Hf O Hf O O O O O O O Hf Hf O Hf Hf O O O O Nb Ca O O Ca O O Ca O O Nb O Ca O Ca Ca O O O", "tags": "0001010101010001011001101010100111000001011010011110001100101100101111101222212122212212112121222111122122112211111112222221122111212121122121111111111111111111111", "positions_angstrom": [[4.192, 7.309, 6.348], [10.113, 2.678, 7.024], [5.676, 0.878, 5.226], [7.652, 5.843, 14.895], [7.445, 2.252, 6.732], [4.461, 6.657, 12.349], [2.158, 2.069, 6.503], [5.427, 7.956, 12.171], [2.629, 6.923, 6.121], [3.76, 3.007, 12.316], [1.363, 6.406, 8.449], [2.66, 7.041, 10.602], [7.486, 5.762, 8.683], [6.693, 7.176, 8.569], [5.198, 10.013, 6.045], [8.342, 0.318, 9.869], [8.448, 8.192, 6.482], [7.641, 5.299, 10.171], [9.526, 10.382, 10.904], [10.499, 6.681, 6.081], [5.989, 3.708, 5.358], [5.094, 1.86, 12.328], [0.766, 8.631, 9.901], [3.377, 1.341, 7.298], [1.572, 10.436, 11.756], [1.363, 6.176, 6.821], [1.122, 1.509, 12.215], [5.959, 2.256, 6.108], [4.928, 9.33, 12.791], [1.162, 3.162, 7.184], [6.44, 9.789, 7.066], [9.721, 6.211, 13.383], [1.213, 7.053, 9.899], [10.277, 1.562, 13.006], [8.837, 1.728, 7.329], [5.156, 6.067, 5.989], [8.263, 9.516, 8.885], [6.666, 4.734, 7.728], [5.213, 7.354, 9.186], [0.432, 6.82, 12.582], [4.788, 8.552, 5.442], [7.566, 2.878, 12.315], [4.744, 5.908, 9.823], [4.737, 2.256, 7.208], [6.956, 0.708, 10.686], [1.644, 3.34, 8.74], [6.424, 5.077, 6.134], [2.44, 10.123, 16.101], [2.399, 2.242, 12.875], [0.948, 2.083, 10.699], [1.836, 6.515, 13.31], [8.926, 6.031, 7.999], [8.643, 1.626, 8.936], [3.774, 10.405, 6.714], [6.692, 1.549, 12.096], [6.877, 7.247, 14.534], [4.245, 7.67, 7.946], [7.83, 5.786, 5.634], [5.296, 8.365, 10.494], [1.404, 4.589, 6.498], [0.106, 8.46, 12.47], [0.332, 9.482, 11.218], [8.938, 6.659, 6.489], [8.978, 0.225, 6.717], [2.434, 2.655, 18.034], [2.813, 1.052, 8.796], [0.3, 6.29, 11.013], [2.238, 2.277, 9.764], [3.565, 2.376, 10.668], [3.742, 5.936, 11.1], [6.805, 7.324, 12.809], [8.029, 9.513, 7.274], [9.274, 4.74, 17.059], [9.416, 1.312, 23.023], [4.169, 9.145, 21.922], [0.67, 7.706, 23.446], [5.917, 1.31, 23.023], [9.454, 1.996, 19.629], [9.416, 6.561, 23.022], [4.244, 8.763, 19.845], [2.418, 8.029, 21.629], [7.666, 9.148, 21.925], [2.418, 6.558, 23.019], [4.38, 6.308, 18.713], [0.664, 5.266, 23.388], [0.668, 3.895, 21.92], [9.334, 5.284, 19.096], [7.662, 5.268, 23.395], [0.399, 8.538, 17.741], [1.077, 8.714, 19.704], [7.668, 2.46, 23.449], [9.432, 0.822, 15.247], [5.918, 2.781, 21.634], [9.299, 9.664, 17.346], [7.669, 7.709, 23.45], [4.167, 7.706, 23.448], [7.666, 3.898, 21.923], [4.647, 1.118, 19.252], [6.082, 7.135, 19.598], [5.925, 10.05, 18.876], [7.256, 8.868, 19.825], [2.418, 2.778, 21.628], [4.165, 2.457, 23.448], [3.415, 4.398, 18.174], [7.663, 0.019, 23.398], [9.406, 0.059, 21.438], [2.14, -0.105, 17.732], [7.306, 2.241, 15.473], [0.67, 2.457, 23.447], [2.413, 0.054, 21.437], [2.533, 7.232, 19.557], [10.153, 7.097, 15.927], [7.484, 6.017, 19.058], [2.508, 1.061, 19.259], [4.296, 3.758, 19.873], [7.263, 0.622, 13.29], [5.784, 8.192, 17.823], [0.668, 9.145, 21.921], [9.416, 8.033, 21.634], [5.913, 0.058, 21.438], [0.664, 0.016, 23.39], [4.167, 3.896, 21.921], [2.414, 5.304, 21.436], [6.306, 0.12, 16.982], [1.046, 4.469, 15.191], [5.918, 6.558, 23.022], [5.912, 5.307, 21.436], [5.967, 2.75, 19.245], [0.666, 1.135, 19.814], [10.168, 6.914, 18.59], [4.168, 0.015, 23.393], [7.438, 1.118, 19.015], [5.918, 8.031, 21.634], [5.445, 3.616, 17.58], [9.405, 5.308, 21.437], [2.715, 5.111, 14.437], [8.217, 0.77, 16.954], [9.417, 2.782, 21.634], [2.418, 1.309, 23.02], [4.264, 7.457, 16.798], [4.167, 5.264, 23.392], [9.149, 3.788, 14.223], [7.784, 3.554, 19.83], [9.537, 2.087, 17.664], [9.687, 5.424, 15.43], [0.905, 2.278, 16.31], [3.577, 5.421, 16.189], [2.42, 7.74, 17.624], [4.06, -0.0, 11.115], [0.035, 3.749, 19.739], [5.371, 6.995, 15.095], [9.693, 9.082, 14.765], [3.229, 4.519, 11.64], [2.492, 1.017, 15.359], [8.578, 2.049, 14.067], [1.972, 5.456, 18.875], [5.665, 10.194, 14.863], [1.143, 9.21, 15.785], [6.004, 4.166, 15.545], [8.105, 5.106, 12.228], [4.159, 3.8, 13.781], [3.826, 9.245, 15.923], [7.479, 8.653, 14.948]]}, "run_times": ["melt and quench of 2 cells with the learned potential PET-MAD, 64 runs (163 atoms): 3,437 to 7,328 s each on 4 vCPUs (AMD EPYC).", "r²SCAN relaxation, 128 runs (163 atoms): 124 to 927 s each on 16 vCPUs (AMD EPYC, Intel Xeon).", "HSE06 single point, 4 runs (163 atoms): 582 to 1,084 s each on 16 vCPUs (AMD EPYC, Intel Xeon)."]}